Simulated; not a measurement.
{"formula": "Rb3Y2PuO6", "space_group": "C2/m", "property": "Bader charges", "method": {"name": "r²SCAN+U (U = 1 eV on Pu), with Bader's analysis of the density", "program": "our DFT code", "known_error": "In our tests on over 100 crystals, our DFT code's and VASP's mean charges of an element differed by 0.01 e in the median, and by about 0.3 e at most, in perchlorates, where our DFT code's match a calculation with all the electrons."}, "notes": ["A Bader charge is not an oxidation state: in a salt it's usually smaller, and in an alloy it also counts how the atoms share the space.", "Our own script averages the atoms' charges, and gives any maximum of the density on a bond between two like atoms of a non-metal or metalloid to those atoms.", "The values leave out spin–orbit coupling.", "The remaining notes are on the crystal's structure and ground state.", "With spin–orbit coupling a gap in r²SCAN+U is usually too narrow, so it needn't be nearer the real one than the gap without.", "r²SCAN+U can choose the wrong magnetic order, or give one to a crystal that really has none."], "caution": "The crystal's structure or ground state is in some doubt; see the notes after the results.", "structure": {"cell": {"a": 6.132, "b": 10.576, "c": 6.827, "beta": 107.54}, "sites": [["Rb", "2a", 0, 0, 0], ["Rb", "4g", 0, 0.3326, 0], ["Y", "4h", 0, 0.1663, 0.5], ["Pu", "2d", 0, 0.5, 0.5], ["O", "4i", 0.2157, 0, 0.6779], ["O", "8j", 0.2304, 0.3291, 0.6768]], "relaxed_in": "r²SCAN+U (U = 1 eV on Pu)", "starting_structure": "a calculated one from the Alexandria database"}, "values": {"mean_charges_e": {"Rb": 0.8, "Y": 2.17, "Pu": 2.01, "O": -1.46}, "mean_basin_volumes_Å3": {"Rb": 23.4, "Y": 12.9, "Pu": 18.8, "O": 16.0}}, "ground_state": {"method": "r²SCAN+U", "program": "our DFT code", "energy_above_hull_meV_per_atom": 0, "magnetic_order": "antiferromagnetic"}, "notes_on_the_results": {"notes": ["The remaining notes are on the crystal's structure and ground state.", "The ground state's moments on plutonium are the spins alone, without the orbital moments that spin–orbit coupling brings. The real moments on plutonium, and their order, may be quite different, or they may vanish."]}, "run_times": {"this_property": ["Our DFT code, r²SCAN+U single point with Bader charges (24 atoms, 90 k-points, spin-polarised): 2.6 min on 16 vCPUs (Intel Xeon)."]}}